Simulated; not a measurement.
{"formula": "Ba5Zn2In", "space_group": "I4/mcm", "property": "magnetic ground state among collinear orders", "method": {"name": "r²SCAN", "program": "dft", "known_error": "On metals with no moment on V to Ni or in an f shell in our tests, it told rightly whether a magnet has a net moment or is an antiferromagnet in 4 of 7, gave moments to 7 of 18 that have no magnetic order, and made weak magnets' moments several times too large. Its competing phases and elements may have used any of our builds. Put on one zero, their energies agreed within 0.13 meV per atom in nine of ten, but about one magnetic run in fifty ended in another state."}, "notes": ["The moments are spins alone, and a site's is that within a sphere whose radius is about 0.4 of its atom's shortest bond.", "A label such as Ba2 counts that element's sites, in the structure's order.", "The polarisation is averaged over about 0.1 eV."], "caution": "Some of these results are doubtful; see the notes after them.", "structure": {"cell": {"a": 8.721, "c": 17.96}, "sites": [["Ba", "4c", 0, 0, 0], ["Ba", "16l", 0.1851, 0.6851, 0.1452], ["Zn", "8h", 0.3995, 0.8995, 0], ["In", "4a", 0, 0, 0.25]], "relaxed_in": "r²SCAN", "starting_structure": "a calculated one from the Alexandria database"}, "values": {"magnetic_order": "ferrimagnetic", "kind_of_order_is_decided_in_this_method": true, "net_moment_μB_per_formula_unit": 0.22, "magnetisation_T": 0.007, "site_moments_μB": {"Ba2": [0.03, 0.0], "Zn": [0.05, -0.05], "In": -0.1}, "spin_polarisation_at_fermi_level_percent": 34, "list_of_orders": [{"order": "parallel spins with another filling of the orbitals", "energy_meV_per_magnetic_atom": -10.5}, {"order": "parallel spins", "energy_meV_per_magnetic_atom": 0}, {"order": "no moments", "energy_meV_per_magnetic_atom": 13.9}]}, "ground_state": {"method": "r²SCAN", "program": "dft", "energy_above_hull_meV_per_atom": 23}, "notes_on_the_results": {"notes": ["By their coarse meshes of k-points, the list's energies can be several meV off.", "Spins are opposed in all of the Zn–Zn pairs at 2.48 Å. DFT often gives a metal weak moments that the real one lacks, so this one's may not be real.", "This is the lowest state found from eight collinear starts. The list's distances and energies, per Zn, are from rougher runs with fewer k-points, on the structure relaxed from parallel spins. With the two compared states relaxed and with the full k-points, the best other state whose large spins aren't parallel lies 30 meV per Zn higher.", "In its magnetic order, a distortion strains the crystal by up to 2.0% and shifts atoms by up to 0.07 Å, which is averaged out in the structure that is given."]}}